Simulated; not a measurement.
{"formula": "La2Au3Zn", "space_group": "Fmmm", "property": "plasma frequency and Fermi velocity", "method": {"name": "r²SCAN", "program": "The DFT code and BoltzTraP2 26.3.1", "known_error": "In our tests on 28 metals, its plasma frequencies missed the measured ones by 13% in the median and were mostly too high, most of all in the magnets Fe and FeSn, at 1.7 and 2.6 times the measured."}, "notes": ["BoltzTraP2 interpolated the bands from 6503 irreducible k-points. The sums over the Fermi surface are at 300 K, without spin–orbit coupling. The plasma frequency is Drude's, unscreened. All electrons are taken to have one mean free path λ, which isn't calculated. Correlations that make electrons heavier are left out."], "structure": {"cell": {"a": 7.584, "b": 9.334, "c": 16.162}, "sites": [["La", "8f", 0.25, 0.25, 0.25], ["La", "8g", 0.2437, 0, 0], ["Au", "8i", 0, 0, 0.1729], ["Au", "16m", 0, 0.2386, 0.4136], ["Zn", "8i", 0, 0, 0.3334]], "relaxed_in": "r²SCAN", "starting_structure": "a calculated one from the Open Quantum Materials Database"}, "values": {"plasma_frequency_eV": 4.3, "rms_fermi_velocity_1e5_m_per_s": 5.03, "resistivity_times_mean_free_path_1e-16_ohm_m2": 14.8, "lowest_plasma_frequency_eV": 3.93, "highest_plasma_frequency_eV": 4.62, "resistivity_times_mean_free_path_along_best_axis_1e-16_ohm_m2": 13.3, "resistivity_times_mean_free_path_along_worst_axis_1e-16_ohm_m2": 16.8}, "ground_state": {"method": "r²SCAN", "program": "dft", "energy_above_hull_meV_per_atom": 0, "magnetic_order": "none"}, "notes_on_the_results": {"notes": ["The plasma frequency is 4.62 eV along c, 4.32 along b and 3.93 along a, with a root mean square of 4.30. On their own k-mesh, these sums have 0.67 states per eV and atom at the Fermi level.", "The resistivity times λ is 13.3 × 10⁻¹⁶ Ω m² along c, 14.7 along b and 16.8 along a, with a harmonic mean of 14.8."]}, "run_times": {"this_property": ["r²SCAN single point with band energies, 19 runs (12 atoms, 189 k-points): from 14 s (bands at 56 k-points) to 1.7 min (bands at 929 k-points) on 16 vCPUs (AMD EPYC), summing to 17 min.", "BoltzTraP2, band interpolation and Boltzmann transport, 5 runs (12 atoms, 8 bands): from 3 s (56 irreducible k-points) to 26 s (2,293 irreducible k-points) on 4 vCPUs (Intel Xeon), summing to 45 s.", "BoltzTraP2, band interpolation and Boltzmann transport (12 atoms, 8 bands, 6,503 irreducible k-points): 3.5 min on 32 vCPUs (AMD EPYC).", "Together these used 6.4 vCPU-hours."]}}